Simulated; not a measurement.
{"formula": "AgScS2", "space_group": "C2/m", "property": "refractive index and optical absorption", "method": {"name": "r²SCAN by independent particles, moved to HSE06's gap, without excitons, local fields, phonons or spin–orbit coupling", "program": "dft", "known_error": "In our tests on 54 crystals with direct gaps over 1.2 eV, it missed the refractive index measured below the gap by 3% on average, while Abbe numbers were about a quarter too high, and absorption near the edge was often only half the measured."}, "notes": ["The onsets share the error of HSE06's gap. In our tests on 80 compounds of Cu or Ag, HSE06 missed the measured gap by 0.35 eV on average, and was usually too narrow.", "The remaining notes are on the crystal's structure and ground state.", "r²SCAN puts Cu's and Ag's filled d levels too high, so such a compound's gap is typically 0.6 to 1.1 eV too narrow, and can close."], "structure": {"cell": {"a": 14.095, "b": 3.744, "c": 6.524, "beta": 101.1}, "sites": [["Ag", "4i", 0.0263, 0, 0.2338], ["Sc", "4i", 0.2538, 0, 0.2495], ["S", "4i", 0.1476, 0, 0.8785], ["S", "4i", 0.3521, 0, 0.6253]], "relaxed_in": "r²SCAN", "starting_structure": "a calculated one from the Alexandria database"}, "values": {"refractive_index_at_long_wavelengths": 2.61, "electronic_permittivity": 6.84, "refractive_index_at_589_nm": 2.86, "refractive_index_at_589_nm_by_polarisation": {"at 10° from c": 2.75, "along b": 2.86, "at 21° from a": 2.97}, "birefringence_at_long_wavelengths": 0.165, "birefringence_at_589_nm": 0.219, "abbe_number": null, "onset_of_direct_absorption_at_1_per_μm_eV": 2.87, "onset_above_band_gap_eV": 0.85, "onset_of_direct_absorption_at_10_per_μm_eV": 3.05, "direct_absorption_at_589_nm_per_μm": 0, "efficiency_of_an_ideal_solar_cell_0.5_μm_thick_by_direct_absorption_percent": 5.0}, "ground_state": {"method": "r²SCAN", "program": "dft", "energy_above_hull_meV_per_atom": 0, "magnetic_order": "none"}, "notes_on_the_results": {"notes": ["Every transition is moved up by 0.72 eV, which makes the least direct gap 2.41 eV, as in HSE06. The band gap in HSE06 is 2.02 eV, and without phonons nothing is absorbed between the two.", "The transition across r²SCAN's least direct gap, at Γ, is forbidden or nearly so: its Kane energy 2|p|²/m is under 0.01 eV. The first transition at that point whose mean Kane energy is 1 eV or more lies 0.55 eV higher.", "Direct absorption that is under 1 per μm, but can still matter in a thick piece, begins at the least direct gap of 2.41 eV.", "Some polarisation reaches 1 per μm at 2.79 eV, and at 2.96 eV all of them do, a spread of 0.17 eV. The first polarisation lies along b and the last at 26° from c, 90° apart.", "Up to 9 eV, the mean ε₂, smoothed, has peaks of 10 at 3.7 eV and 8.5 at 5.9 eV.", "The mean index rises by 0.2665 from 656 to 486 nm, for an Abbe number of 7.0, which doesn't count, since the crystal absorbs at or near those wavelengths.", "Sunlight (AM1.5G) offers 14.2 mA/cm² above the band gap of 2.02 eV, of which a film 500 nm thick on a mirror, with no reflection at its front, absorbs 3.2 by direct transitions. With only the radiative loss of a perfect absorber with that gap, a film's efficiency would be 5.0%. With so indirect a gap a real film also absorbs with a phonon's help, as silicon does, and could be far more efficient."]}, "run_times": {"this_property": ["HSE06 single point with band energies (8 atoms, 96 k-points, bands at 2 k-points): 22 s on 16 vCPUs (AMD EPYC).", "r²SCAN single point with independent-particle optics, 2 runs (8 atoms, 120 k-points): 10 s (1 k-point for the optics, 24 empty bands) and 2.2 min (43 empty bands) on 4 vCPUs (AMD EPYC).", "Together these used 15 vCPU-minutes."]}}